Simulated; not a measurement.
{"formula": "Ca2GaVO6", "space_group": "P2_1/c", "property": "infrared spectrum", "method": {"name": "r²SCAN, from the harmonic vibrations at Γ and the Born charges", "program": "dft", "known_error": "In our tests of r²SCAN on 200 measured infrared and Raman lines of 41 crystals, half of the frequencies were within 1.6% and nine in ten within 7%, soft ones worst, but no intensity was compared with a measurement."}, "notes": ["By symmetry, the optical modes are 12Ag + 12Bg, seen in Raman spectra alone; and 17Au + 16Bu, seen in infrared spectra alone.", "Only a few kinds of bond are examined in naming a mode's motion, so it may also stretch others.", "The lines are at their harmonic, transverse frequencies. Stability away from Γ wasn't calculated. Intensities are areas, averaged over directions and for a mole of the formula as it's written. A relative one has the largest as 100, and is null where symmetry forbids the line. Brackets give the direction of the field that is absorbed. Only the main shares of the kinetic energy are given.", "The remaining notes are on the crystal's structure and ground state.", "In our tests on thirteen oxides of pentavalent V, the gap in r²SCAN was from 13% narrower than the measured one to 30% wider, and more often wider."], "caution": "Some of these results are doubtful; see the notes after them.", "values": {"infrared_active_lines": 33, "strongest_line_cm-1": 181, "its_intensity_km_per_mol": 2697, "total_intensity_km_per_mol": 15460, "highest_polar_longitudinal_frequency_cm-1": 758, "lines": [{"frequency_cm-1": 109, "symmetry": "Bu (⊥ b)", "relative_intensity": 3, "raman_active": false, "kinetic_energy": "Ca 47%, V 39%"}, {"frequency_cm-1": 112, "symmetry": "Au (∥ b)", "relative_intensity": 0, "raman_active": false, "kinetic_energy": "V 45%, Ca 36%, Ga 15%"}, {"frequency_cm-1": 120, "symmetry": "Au (∥ b)", "relative_intensity": 31, "raman_active": false, "kinetic_energy": "Ca 48%, O 31%, Ga 18%"}, {"frequency_cm-1": 143, "symmetry": "Bu (⊥ b)", "relative_intensity": 22, "raman_active": false, "kinetic_energy": "Ga 53%, O 24%, Ca 15%"}, {"frequency_cm-1": 155, "symmetry": "Ag", "relative_intensity": null, "raman_active": true, "kinetic_energy": "O 51%, Ca 49%"}, {"frequency_cm-1": 156, "symmetry": "Au (∥ b)", "relative_intensity": 1, "raman_active": false, "kinetic_energy": "Ga 58%, V 32%"}, {"frequency_cm-1": 168, "symmetry": "Ag", "relative_intensity": null, "raman_active": true, "kinetic_energy": "Ca 56%, O 44%"}, {"frequency_cm-1": 172, "symmetry": "Au (∥ b)", "relative_intensity": 0, "raman_active": false, "kinetic_energy": "Ca 47%, Ga 44%"}, {"frequency_cm-1": 178, "symmetry": "Bg", "relative_intensity": null, "raman_active": true, "kinetic_energy": "Ca 73%, O 27%"}, {"frequency_cm-1": 181, "symmetry": "Bu (⊥ b)", "relative_intensity": 100, "raman_active": false, "kinetic_energy": "O 50%, Ga 27%, Ca 16%"}, {"frequency_cm-1": 185, "symmetry": "Bg", "relative_intensity": null, "raman_active": true, "kinetic_energy": "O 86%"}, {"frequency_cm-1": 186, "symmetry": "Au (∥ b)", "relative_intensity": 81, "raman_active": false, "kinetic_energy": "O 46%, Ga 28%, Ca 19%"}, {"frequency_cm-1": 193, "symmetry": "Bu (⊥ b)", "relative_intensity": 27, "raman_active": false, "kinetic_energy": "O 35%, Ca 33%, Ga 26%"}, {"frequency_cm-1": 197, "symmetry": "Bg", "relative_intensity": null, "raman_active": true, "kinetic_energy": "O 86%"}, {"frequency_cm-1": 205, "symmetry": "Bu (⊥ b)", "relative_intensity": 47, "raman_active": false, "kinetic_energy": "Ga 47%, O 24%, Ca 17%"}, {"frequency_cm-1": 212, "symmetry": "Ag", "relative_intensity": null, "raman_active": true, "kinetic_energy": "Ca 93%"}, {"frequency_cm-1": 220, "symmetry": "Au (∥ b)", "relative_intensity": 11, "raman_active": false, "kinetic_energy": "Ca 58%, O 26%"}, {"frequency_cm-1": 225, "symmetry": "Bu (⊥ b)", "relative_intensity": 36, "raman_active": false, "kinetic_energy": "Ca 53%, O 40%"}, {"frequency_cm-1": 228, "symmetry": "Bg", "relative_intensity": null, "raman_active": true, "kinetic_energy": "Ca 93%"}, {"frequency_cm-1": 235, "symmetry": "Au (∥ b)", "relative_intensity": 7, "raman_active": false, "kinetic_energy": "O 67%, Ca 17%"}, {"frequency_cm-1": 249, "symmetry": "Bg", "relative_intensity": null, "raman_active": true, "kinetic_energy": "Ca 85%, O 15%"}, {"frequency_cm-1": 251, "symmetry": "Ag", "relative_intensity": null, "raman_active": true, "kinetic_energy": "Ca 80%, O 20%"}, {"frequency_cm-1": 267, "symmetry": "Au (∥ b)", "relative_intensity": 4, "raman_active": false, "kinetic_energy": "O 61%, Ga 23%, V 15%"}, {"frequency_cm-1": 277, "symmetry": "Bu (⊥ b)", "relative_intensity": 23, "raman_active": false, "kinetic_energy": "O 65%, Ca 20%"}, {"frequency_cm-1": 282, "symmetry": "Ag", "relative_intensity": null, "raman_active": true, "kinetic_energy": "O 89%"}, {"frequency_cm-1": 297, "symmetry": "Bu (⊥ b)", "relative_intensity": 0, "raman_active": false, "kinetic_energy": "O 67%, Ca 16%"}, {"frequency_cm-1": 310, "symmetry": "Au (∥ b)", "relative_intensity": 4, "raman_active": false, "kinetic_energy": "O 71%, V 18%"}, {"frequency_cm-1": 319, "symmetry": "Ag", "relative_intensity": null, "raman_active": true, "kinetic_energy": "O 91%"}, {"frequency_cm-1": 323, "symmetry": "Au (∥ b)", "relative_intensity": 5, "raman_active": false, "kinetic_energy": "O 86%"}, {"frequency_cm-1": 334, "symmetry": "Bu (⊥ b)", "relative_intensity": 12, "raman_active": false, "kinetic_energy": "O 81%"}, {"frequency_cm-1": 340, "symmetry": "Bg", "relative_intensity": null, "raman_active": true, "kinetic_energy": "O 85%"}, {"frequency_cm-1": 357, "symmetry": "Au (∥ b)", "relative_intensity": 1, "raman_active": false, "kinetic_energy": "O 53%, Ca 22%, V 17%"}, {"frequency_cm-1": 366, "symmetry": "Bu (⊥ b)", "relative_intensity": 19, "raman_active": false, "kinetic_energy": "V 61%, Ga 28%"}, {"frequency_cm-1": 368, "symmetry": "Au (∥ b)", "relative_intensity": 17, "raman_active": false, "kinetic_energy": "V 64%, Ga 27%"}, {"frequency_cm-1": 377, "symmetry": "Bu (⊥ b)", "relative_intensity": 5, "raman_active": false, "kinetic_energy": "O 78%"}, {"frequency_cm-1": 383, "symmetry": "Bu (⊥ b)", "relative_intensity": 25, "raman_active": false, "kinetic_energy": "V 60%, Ga 23%"}, {"frequency_cm-1": 384, "symmetry": "Ag", "relative_intensity": null, "raman_active": true, "kinetic_energy": "O 99%"}, {"frequency_cm-1": 407, "symmetry": "Bg", "relative_intensity": null, "raman_active": true, "kinetic_energy": "O 98%"}, {"frequency_cm-1": 437, "symmetry": "Bg", "relative_intensity": null, "raman_active": true, "kinetic_energy": "O 99%", "motion": "stretches V–O and Ga–O"}, {"frequency_cm-1": 441, "symmetry": "Ag", "relative_intensity": null, "raman_active": true, "kinetic_energy": "O 100%", "motion": "stretches V–O and Ga–O"}, {"frequency_cm-1": 448, "symmetry": "Ag", "relative_intensity": null, "raman_active": true, "kinetic_energy": "O 100%", "motion": "stretches V–O and Ga–O"}, {"frequency_cm-1": 466, "symmetry": "Au (∥ b)", "relative_intensity": 1, "raman_active": false, "kinetic_energy": "O 49%, V 33%"}, {"frequency_cm-1": 471, "symmetry": "Bu (⊥ b)", "relative_intensity": 0, "raman_active": false, "kinetic_energy": "O 49%, V 34%"}, {"frequency_cm-1": 480, "symmetry": "Bg", "relative_intensity": null, "raman_active": true, "kinetic_energy": "O 100%"}, {"frequency_cm-1": 489, "symmetry": "Ag", "relative_intensity": null, "raman_active": true, "kinetic_energy": "O 100%"}, {"frequency_cm-1": 503, "symmetry": "Ag", "relative_intensity": null, "raman_active": true, "kinetic_energy": "O 100%"}, {"frequency_cm-1": 503, "symmetry": "Au (∥ b)", "relative_intensity": 0, "raman_active": false, "kinetic_energy": "O 84%", "motion": "stretches Ga–O"}, {"frequency_cm-1": 514, "symmetry": "Bg", "relative_intensity": null, "raman_active": true, "kinetic_energy": "O 99%"}, {"frequency_cm-1": 551, "symmetry": "Bu (⊥ b)", "relative_intensity": 0, "raman_active": false, "kinetic_energy": "O 95%", "motion": "stretches V–O and Ga–O"}, {"frequency_cm-1": 572, "symmetry": "Au (∥ b)", "relative_intensity": 6, "raman_active": false, "kinetic_energy": "O 98%", "motion": "stretches V–O and Ga–O"}, {"frequency_cm-1": 574, "symmetry": "Au (∥ b)", "relative_intensity": 23, "raman_active": false, "kinetic_energy": "O 97%", "motion": "stretches V–O and Ga–O"}, {"frequency_cm-1": 589, "symmetry": "Bu (⊥ b)", "relative_intensity": 34, "raman_active": false, "kinetic_energy": "O 99%", "motion": "stretches Ga–O and V–O"}, {"frequency_cm-1": 589, "symmetry": "Au (∥ b)", "relative_intensity": 0, "raman_active": false, "kinetic_energy": "O 75%, V 23%", "motion": "stretches V–O"}, {"frequency_cm-1": 596, "symmetry": "Bu (⊥ b)", "relative_intensity": 25, "raman_active": false, "kinetic_energy": "O 98%", "motion": "stretches Ga–O and V–O"}, {"frequency_cm-1": 717, "symmetry": "Bg", "relative_intensity": null, "raman_active": true, "kinetic_energy": "O 97%", "motion": "stretches Ga–O and V–O"}, {"frequency_cm-1": 760, "symmetry": "Bg", "relative_intensity": null, "raman_active": true, "kinetic_energy": "O 100%", "motion": "stretches V–O and Ga–O"}, {"frequency_cm-1": 799, "symmetry": "Ag", "relative_intensity": null, "raman_active": true, "kinetic_energy": "O 100%", "motion": "stretches Ga–O and V–O"}]}, "structure": {"cell": {"a": 5.296, "b": 5.364, "c": 9.187, "beta": 125.14}, "sites": [["Ca", "4e", 0.2575, 0.0406, 0.7494], ["Ga", "2a", 0, 0, 0], ["V", "2d", 0.5, 0, 0.5], ["O", "4e", 0.1854, 0.0148, 0.2564], ["O", "4e", 0.2547, 0.7058, 0.0365], ["O", "4e", 0.3333, 0.2181, 0.0378]], "relaxed_in": "r²SCAN", "starting_structure": "a calculated one from the Alexandria database"}, "ground_state": {"method": "r²SCAN", "program": "dft", "energy_above_hull_meV_per_atom": 65, "magnetic_order": "none"}, "notes_on_the_results": {"notes": ["The second strongest line, at 186 cm⁻¹, is 81% as strong as the strongest, so a small error could make them change places.", "The Born charges, as means over directions and each element's atoms, are 2.46 for Ca, 4.68 for Ga, 7.31 for V and −2.82 for O. A line's dipole needn't follow from the mean Born charges, since their principal values run from −4.70 to −1.83 for O."]}, "run_times": {"this_property": ["r²SCAN DFPT Γ-point phonons, permittivity and Born charges with their ground state (20 atoms, 72 k-points, further k-points of its own for the field's response): 87 s on 16 vCPUs (Intel Xeon)."]}}